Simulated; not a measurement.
{"formula": "Mn3Al5", "space_group": "Cmmm", "property": "magnetic ground state among collinear orders", "method": {"name": "r²SCAN", "program": "dft", "known_error": "On metals of V to Ni other than oxides and halides in our tests, it told rightly whether a magnet has a net moment or is an antiferromagnet in 82 of 96, made strong magnets' net moments 14% too large on average, and gave moments to 13 of 22 that have no magnetic order. Its competing phases and elements may have used any of our builds. Put on one zero, their energies agreed within 0.13 meV per atom in nine of ten, but about one magnetic run in fifty ended in another state."}, "notes": ["The moments are spins alone, and a site's is that within a sphere whose radius is about 0.4 of its atom's shortest bond.", "A label such as Mn1 counts that element's sites, in the structure's order.", "Plain r²SCAN's moments in the antiferromagnetic metals that we tested were about right where the measured ones are large, but 1 to 2 μB too high where those are about 2 μB or less. Plain r²SCAN also gives moments, small or large, to many metals that have no magnetic order.", "r²SCAN's large moments on Mn made several metals' volumes over 5% too large in our tests."], "caution": "Some of these results are doubtful; see the notes after them.", "structure": {"cell": {"a": 7.626, "b": 7.74, "c": 3.835}, "sites": [["Mn", "2a", 0, 0, 0], ["Mn", "4j", 0, 0.2614, 0.5], ["Al", "2b", 0.5, 0, 0], ["Al", "4e", 0.25, 0.25, 0], ["Al", "4h", 0.2326, 0, 0.5]], "relaxed_in": "r²SCAN", "starting_structure": "a calculated one from the Alexandria database"}, "values": {"magnetic_order": "antiferromagnetic", "kind_of_order_is_decided_in_this_method": true, "net_moment_μB_per_formula_unit": 0.0, "site_moments_μB": {"Mn1": [3.14, -3.14], "Mn2": [3.04, -3.04], "Al1": [0.06, -0.06]}, "list_of_orders": [{"order": "the ground state's order (spins opposed in none of the Mn1–Mn2 pairs at 2.76 Å, none of the Mn2–Mn2 pairs at 3.73 Å, none at 3.80 Å and all at 3.84 Å)", "energy_meV_per_magnetic_atom": -73}, {"order": "spins opposed in all of the Mn1–Mn2 pairs at 2.76 Å, none of the Mn2–Mn2 pairs at 3.73 Å, none at 3.80 Å and none at 3.84 Å", "energy_meV_per_magnetic_atom": -2.4}, {"order": "parallel spins", "energy_meV_per_magnetic_atom": 0}]}, "ground_state": {"method": "r²SCAN", "program": "dft", "energy_above_hull_meV_per_atom": 8}, "notes_on_the_results": {"notes": ["By their coarse meshes of k-points, the list's energies can be several meV off.", "The crystal lies 8 meV per atom above another structure of this formula, one from Alexandria in space group I4/mmm.", "Spins are parallel out to 3.69 Å, and opposed in all of the Mn2–Mn2 pairs at 3.82 Å and in none of the Mn1–Mn1 pairs at 3.84 Å. The spins form alternating (100) layers, 3.8 Å apart.", "This is the lowest state found from 13 collinear starts. The list's distances and energies, per Mn, are from rougher runs with fewer k-points, on the structure relaxed from parallel spins. With the two compared states relaxed and with the full k-points, this state lies 74 meV per Mn below parallel spins. The list leaves out further states, from +13.1 up."]}}